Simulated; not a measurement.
{"formula": "Al7BN8", "space_group": "Cm", "property": "a dopant's or impurity's charge states, levels and formation energy", "of": {"defect": "Mg on Al's site", "site": ["Al", "4b", 0.3422, 0.2447, 0.1726]}, "series": ["Guests on Al's site in Al7BN8 (Cm)", "Mg on Al's site in different crystals"], "results": {"r²SCAN": {"method": {"name": "r²SCAN supercell at one k-point, searched from several starting structures in PBEsol, corrected for its size, and set against HSE06's band edges, with the energies of the states that are stable or nearly so from a larger supercell of 240 atoms", "program": "VASP 6.6.1 for the supercells and the alignment of the band edges, and our DFT code for the host's permittivities, gap in HSE06 and competing phases, with our own scripts for the search, the relaxations and the size correction", "known_error": "As it's run here, 23 levels of single acceptors were 0.20 eV from measured ones on average, or 48% of their mean depth, and mostly too deep. It gave no value for 1 more, which may be the harder ones. The tests of the method as it's run here weren't blind: the calculation, and our rules for which values count, were refined after results on those cases had been seen, though nothing was fitted to them. With earlier builds and no larger supercell, a blind test missed our pass mark on 15 acceptors, whose depths were 0.20 eV from measured ones on average (75% of the mean depth), and mostly too large. Formation energies were checked only for 8 interstitial 3d metals in Si, and were 0.43 eV (16%) from measured ones on average, and mostly too low.", "formation_energies": "They are VASP's, all raised by 0.01 eV, which is our DFT code's difference from it on single points at a charge of −1, each with its own elements. That is because VASP's PAW files here are lighter."}, "values": {"host_band_gap_in_HSE06_eV": 5.08, "stable_charges": [2, -1], "further_charges_may_be_stable": true, "transition_levels": [{"charges": "+2/-1", "above_valence_band_eV": 1.12, "below_conduction_band_eV": 3.97}], "formation_energy_with_fermi_level_at_valence_band_top_eV": {"+3": -0.34, "+2": -0.36, "+1": 0.76, "-1": 2.98}, "formation_energy_with_fermi_level_in_mid_gap_eV": 0.44, "growth_for_these_energies": {"favours_the_defect": "most", "chemical_potentials_from_elements_at_0_K_eV": {"Mg": -0.85, "Al": -2.23}, "in_equilibrium_with": ["the phases into which the crystal would decompose, in its place", "N₂ gas at 1000 K and 1 bar", "solid Mg₃N₂ from the Materials Project", "solid AlN from the Materials Project"]}, "unpaired_electrons": {"+2": 1, "-1": 0}}, "bader_charges": {"method": "Bader's partition of r²SCAN's density in our DFT code, on VASP's structures and spins, in units of e. They are usually much smaller than formal charges.", "by_the_cell's_charge": {"+2": {"atom_that_it_replaces": 2.5, "nearest_neighbours": [{"element": "N", "count": 4, "mean_charge": -1.9, "in_the_perfect_crystal": -2.45}]}, "−1": {"atom_that_it_replaces": 2.5, "nearest_neighbours": [{"element": "N", "count": 4, "mean_charge": -2.45, "in_the_perfect_crystal": -2.45}]}}}, "second_code": {"method": "Our DFT code repeated the stable states in r²SCAN as single points on VASP's structures and spins, with its own PAW files and its own energies of the elements. It then searched each for a lower electronic state, with the spin free and the atoms held. The structures, the band edges, any change in a larger supercell and any hydrogen-like estimate are taken from the first calculation, so those aren't checked.", "levels_above_valence_band": {"(+2/−1)": {"VASP_eV": 1.12, "dft_eV": 1.13, "difference_as_percent_of_the_gap": 0.2}}, "formation_energy_from_the_elements_in_mid_gap": {"VASP_eV": 1.81, "dft_eV": 1.82, "difference_as_percent": 0.7}, "search_by_charge": {"+2": "It found no state more than 0.05 eV lower.", "−1": "It found no state more than 0.05 eV lower."}}, "g0w0": {"method": "Our DFT code ran G₀W₀ from r²SCAN, without spin–orbit coupling, on the host's own cell, with a k-mesh of 3×3×3, and on the defect's closed shells, with the supercell's 96 sites and one k-point. A closed shell's quasiparticle gives the level with the atoms held, and our own code corrects that for the cell's size, taking its charge as a point. VASP's energy of the relaxation that follows is added where an electron leaves, and subtracted where one arrives. A level that takes several electrons at once is the mean of its steps. These levels weren't converged in the cell's size or checked against measurements, and a d or f level can depend strongly on the functional from which G₀W₀ starts.", "host's_gap_eV": 5.84, "levels": {"(+2/−1)": {"r²SCAN's_level_as_percent_of_HSE06's_gap": 22, "G₀W₀'s_level_above_its_valence_band_eV": 1.26, "as_percent_of_its_gap": 22, "steps": [{"from_charge": 1, "to_charge": 2, "G₀W₀'s_level_with_the_atoms_held_eV": 0.39, "r²SCAN's_relaxation_energy_eV": 0.83, "change_in_a_larger_supercell_eV": 0.03}, {"from_charge": 1, "to_charge": 0, "G₀W₀'s_level_with_the_atoms_held_eV": 5.46, "r²SCAN's_relaxation_energy_eV": 3.57, "change_in_a_larger_supercell_eV": -0.09}, {"from_charge": -1, "to_charge": 0, "G₀W₀'s_level_with_the_atoms_held_eV": 0.47, "r²SCAN's_relaxation_energy_eV": 0.28, "change_in_a_larger_supercell_eV": -0.01}]}}}}, "HSE06": {"method": {"name": "HSE06 supercell at one k-point, with the atoms relaxed from where r²SCAN left them after a search in PBEsol, and corrected for its size, with r²SCAN's changes of energy in a larger supercell of 240 atoms", "program": "Our DFT code, after the semilocal runs in VASP 6.6.1, with our own scripts for the search, the relaxations and the size correction", "known_error": "As it's run here, 22 levels of single acceptors were 0.12 eV from measured ones on average, or 29% of their mean depth. It gave no value for 2 more, which may be the harder ones. The tests of the method as it's run here weren't blind: the calculation, and our rules for which values count, were refined after results on those cases had been seen, though nothing was fitted to them."}, "values": {"host_band_gap_eV": 5.04, "stable_charges": [2, 1, -1], "transition_levels": [{"charges": "+2/+1", "above_valence_band_eV": 1.06, "below_conduction_band_eV": 3.98}, {"charges": "+1/-1", "above_valence_band_eV": 1.13, "below_conduction_band_eV": 3.91}]}}, "DD-RSH-CAM": {"method": {"name": "DD-RSH-CAM supercell at one k-point, with the atoms relaxed from where r²SCAN left them after a search in PBEsol, and corrected for its size, with r²SCAN's changes of energy in a larger supercell of 240 atoms", "program": "Our DFT code, after the semilocal runs in VASP 6.6.1, with our own scripts for the search, the relaxations and the size correction", "known_error": "As it's run here, 20 levels of single acceptors were 0.53 eV from measured ones on average, or 122% of their mean depth, and mostly too deep. We count that as a miss. It gave no value for 4 more, which may be the harder ones. The tests of the method as it's run here weren't blind: the calculation, and our rules for which values count, were refined after results on those cases had been seen, though nothing was fitted to them."}, "values": {"host_band_gap_eV": 5.89, "stable_charges": [3, 2, 1, -1], "transition_levels": [{"charges": "+3/+2", "above_valence_band_eV": 0.33, "below_conduction_band_eV": 5.57}, {"charges": "+2/+1", "above_valence_band_eV": 1.67, "below_conduction_band_eV": 4.22}, {"charges": "+1/-1", "above_valence_band_eV": 1.8, "below_conduction_band_eV": 4.09}]}}}, "formation_energy_from_the_elements_in_mid_gap": {"about": "The guest comes from its element at 0 K, and any atom that it replaces returns to its own, so no compound limits their chemical potentials. The Fermi level is in the middle of HSE06's gap, and each method has its own lowest charge there. The elements have r²SCAN's structures and magnetic orders in each method, but for weak moments and moves worth under 0.05 eV, and any change that r²SCAN found in a larger supercell is added in each. Unless it's noted otherwise, the r²SCAN and rev-vdW-DF2 values are VASP's, shifted by our DFT code's difference from it on single points in r²SCAN. The HSE06 value comes from the same code and supercells as its levels, with no dispersion forces. The rev-vdW-DF2 value comes from single points in VASP on r²SCAN's structures and spins, at each charge within 0.5 eV of the lowest in r²SCAN. HSE06's and rev-vdW-DF2's formation energies haven't been checked against measurements.", "r²SCAN": {"program": "VASP, shifted towards our DFT code", "charge": -1, "energy_eV": 1.82}, "HSE06": {"program": "our DFT code", "charge": -1, "energy_eV": 1.85, "by_charge_with_fermi_level_at_valence_band_top_eV": {"+2": 1.04, "+1": 2.1, "−1": 4.37}}, "rev-vdW-DF2": {"program": "VASP, shifted towards our DFT code", "charge": -1, "energy_eV": 1.75}, "agreement": {"on_the_sign": "they agree", "spread_eV": 0.1, "spread_as_percent_of_the_mean_size": 6}}, "explaining_quantities": {"about": "These are for the first supercell, and the charges that came out stable, except those whose energy is only an estimate. Each functional relaxes from the last one's structure, and stops once it's predicted to gain under 8 meV more (16 in r²SCAN, after its first step), so distances may be a few hundredths of an Å off its own minimum, or still the last one's. One k-point can split bonds that should be equal, by as much as 6% for a soft centre in a narrow gap, and so a splitting of that size doesn't show a real distortion. A guest's move off its site may be false too. Orbitals are Kohn–Sham ones at the supercell's one k-point, which misses the band edges, and count from that functional's own valence-band top with no correction for the cell's charge, so they aren't transition levels. The nearest atoms needn't all be bonded.", "host_band_edges_on_r²SCAN's_structure_with_the_mean_potentials_aligned": {"r²SCAN": {"valence_band_top_eV": 0.0, "conduction_band_bottom_eV": 4.35}, "HSE06": {"valence_band_top_eV": -0.65, "conduction_band_bottom_eV": 4.43}}, "host_static_permittivity_in_r²SCAN_principal_values": [8.9, 9.5, 9.6], "r²SCAN": {"moments_and_shares": "within VASP's atomic spheres", "nearest_atoms_of_the_replaced_atom_Å": {"N": [1.85, 1.88, 1.93, 1.93]}, "by_charge": {"+2": {"nearest_atoms_Å": {"N": [1.91, 1.95, 2.01, 2.04]}, "guest_off_its_site_Å": 0.28, "largest_move_of_a_host_atom_Å": 1.19, "the_cell's_moment_μB": 1, "moment_on_the_guest_μB": 0.01, "highest_filled_orbital": {"eV": -0.05, "percent_on_the_guest": 2}, "lowest_empty_orbital": {"eV": 1.38, "percent_on_the_guest": 4}}, "-1": {"no_atom_moved_in_this_functional": true, "nearest_atoms_Å": {"N": [1.98, 2.03, 2.06, 2.07]}, "guest_off_its_site_Å": 0.02, "largest_move_of_a_host_atom_Å": 0.15, "the_cell's_moment_μB": 0, "highest_filled_orbital": {"percent_on_the_guest": 2}, "lowest_empty_orbital": {"eV": 4.98, "percent_on_the_guest": 0}}}}, "HSE06": {"moments_and_shares": "Hirshfeld's and Voronoi's, in our DFT code", "nearest_atoms_of_the_replaced_atom_Å": {"N": [1.85, 1.88, 1.93, 1.93]}, "by_charge": {"+2": {"nearest_atoms_Å": {"N": [1.91, 1.95, 2.02, 2.05]}, "guest_off_its_site_Å": 0.28, "largest_move_of_a_host_atom_Å": 1.2, "the_cell's_moment_μB": 1, "moment_on_the_guest_μB": 0.05, "highest_filled_orbital": {"eV": -0.07, "percent_on_the_guest": 3}, "lowest_empty_orbital": {"eV": 2.47, "percent_on_the_guest": 7}}, "+1": {"nearest_atoms_Å": {"N": [1.93, 1.95, 1.96, 1.97]}, "guest_off_its_site_Å": 0.23, "largest_move_of_a_host_atom_Å": 1.12, "the_cell's_moment_μB": 0, "highest_filled_orbital": {"eV": 0.73, "percent_on_the_guest": 6}, "lowest_empty_orbital": {"eV": 5.09, "percent_on_the_guest": 0}}, "-1": {"no_atom_moved_in_this_functional": true, "nearest_atoms_Å": {"N": [1.98, 2.03, 2.06, 2.07]}, "guest_off_its_site_Å": 0.02, "largest_move_of_a_host_atom_Å": 0.15, "the_cell's_moment_μB": 0, "highest_filled_orbital": {"eV": 0.09, "percent_on_the_guest": 2}, "lowest_empty_orbital": {"eV": 5.68, "percent_on_the_guest": 1}}}}, "DD-RSH-CAM": {"moments_and_shares": "Hirshfeld's and Voronoi's, in our DFT code", "nearest_atoms_of_the_replaced_atom_Å": {"N": [1.85, 1.88, 1.93, 1.93]}, "by_charge": {"+3": {"nearest_atoms_Å": {"N": [1.88, 1.93, 2.13, 2.18]}, "guest_off_its_site_Å": 0.3, "largest_move_of_a_host_atom_Å": 1.32, "the_cell's_moment_μB": 0, "highest_filled_orbital": {"eV": -0.31, "percent_on_the_guest": 0}, "lowest_empty_orbital": {"eV": 2.65, "percent_on_the_guest": 6}}, "+2": {"nearest_atoms_Å": {"N": [1.91, 1.95, 2.02, 2.06]}, "guest_off_its_site_Å": 0.27, "largest_move_of_a_host_atom_Å": 1.21, "the_cell's_moment_μB": 1, "moment_on_the_guest_μB": 0.05, "highest_filled_orbital": {"eV": -0.15, "percent_on_the_guest": 3}, "lowest_empty_orbital": {"eV": 3.64, "percent_on_the_guest": 8}}, "+1": {"nearest_atoms_Å": {"N": [1.93, 1.96, 1.97]}, "guest_off_its_site_Å": 0.2, "largest_move_of_a_host_atom_Å": 1.13, "the_cell's_moment_μB": 0, "highest_filled_orbital": {"eV": 0.73, "percent_on_the_guest": 6}, "lowest_empty_orbital": {"eV": 6.06, "percent_on_the_guest": 0}}, "-1": {"nearest_atoms_Å": {"N": [1.98, 2.03, 2.07, 2.07]}, "guest_off_its_site_Å": 0.02, "largest_move_of_a_host_atom_Å": 0.16, "the_cell's_moment_μB": 0, "highest_filled_orbital": {"eV": 0.06, "percent_on_the_guest": 2}, "lowest_empty_orbital": {"eV": 6.56, "percent_on_the_guest": 1}}}}}, "structure": {"host": {"relaxed_in": "r²SCAN", "relaxed_by": "our DFT code", "cell": {"a": 9.766, "b": 6.092, "c": 7.183, "beta": 132.7}, "sites": [["Al", "2a", 0, 0, 0], ["Al", "2a", 0.0951, 0, 0.6771], ["Al", "2a", 0.5158, 0, 0.004], ["Al", "4b", 0.2637, 0.2519, 0.5113], ["Al", "4b", 0.3422, 0.2447, 0.1726], ["B", "2a", 0.5887, 0, 0.6741], ["N", "2a", 0.3234, 0, 0.0039], ["N", "2a", 0.4203, 0, 0.671], ["N", "2a", 0.7938, 0, 0.9766], ["N", "2a", 0.9055, 0, 0.6749], ["N", "4b", 0.0727, 0.2707, 0.5221], ["N", "4b", 0.1504, 0.2458, 0.1743]], "starting_structure": "an ordered model of a disordered alloy, made by putting other elements into a structure from the Materials Project or the Crystallography Open Database and relaxing it with the learned potential PET-OMat"}, "defect_in_r²SCAN": {"supercell_vectors_Å": [[9.766, 0.0, 0.005], [4.883, -9.137, 0.003], [-0.018, 0.0, -10.558]], "the_16_nearest_atoms_from_the_guest_by_charge_Å": {"+2": [["N", 0.87, -1.36, -1.02], ["N", -1.93, 0.23, -0.05], ["N", 1.09, 1.12, 1.25], ["N", 1.0, 1.78, 0.0], ["Al", 0.16, -2.79, -0.11], ["Al", -2.38, -1.29, -1.01], ["Al", -2.3, 0.31, 1.74], ["Al", 0.14, -1.28, -2.69], ["Al", -2.21, 1.8, -0.97], ["Al", 2.71, -1.27, -0.96], ["N", -1.48, -1.28, 2.58], ["N", -1.72, -2.75, -0.06], ["B", -0.04, -1.68, 2.8], ["N", 0.66, -2.63, 1.82], ["Al", 2.84, 0.39, 1.64], ["Al", 0.16, 2.06, 2.59]], "-1": [["N", 0.68, -1.59, -0.96], ["N", -2.03, 0.0, 0.0], ["N", 0.57, -0.12, 1.98], ["N", 0.49, 1.66, -1.13], ["Al", 2.36, 1.55, -0.94], ["N", 2.98, 0.06, 0.0], ["Al", 0.0, -2.98, -0.03], ["Al", -2.4, 1.55, -0.9], ["Al", -2.44, 0.04, 1.77], ["Al", -0.01, -1.5, -2.63], ["Al", 2.44, 0.0, 1.79], ["B", -0.03, -1.46, 2.66], ["Al", 2.51, -1.5, -0.9], ["B", -0.05, 1.59, -2.63], ["Al", -2.52, -1.49, -0.92], ["Al", 0.0, 1.53, 2.67]]}}}, "notes": {"on all the methods": ["Charges from +3 to −1 were calculated, in a supercell of 96 atoms whose images lie 9.8 Å apart. There, at one mean-value k-point, away from Γ, VASP relaxed 161 defect structures with PBEsol, and then, with r²SCAN, the best at each charge that the defect held. A relaxation stops, often at its first step in the second functional, once it is predicted to gain under 4 meV more in the first or 8 meV in the second (16 after its first step), and that gain is counted. One that runs out of steps may have up to 50 meV left. The size correction (after Kumagai and Oba) uses a static permittivity of 8.9 to 9.6 by axis. Of the structures in PBEsol, 52 began from random distortions on the reported site, at charges of +3, +2, +1, 0 and −1, and 32 of these came to no usable end. Where PBEsol left other forms near the best there, the lowest few were relaxed in r²SCAN too. Last, one in PBEsol began from the best structure of a nearby charge. That stage found no clearly lower state that is counted. Each of three sites of Al had its own search through the charges. The numbers here are for the site Al5, on which the defect costs least in r²SCAN, to within 0.05 eV, at a charge of +1. Of the five sites that Al has, only three were calculated.", "The levels on the other sites are only for information, and are from r²SCAN's energies in the first supercell, counted from HSE06's valence-band top. On Al4 it costs 0.28 eV more in mid-gap, and has (+3/+2) at 0.12 eV; (+2/0) unsettled at 0.34 eV; (0/−1) at 1.20 eV. On Al3 it costs 0.39 eV more in mid-gap, and has (0/−1) at 1.11 eV. So a lower state on another site may have been missed.", "Only the nearest neighbours are listed, so longer bonds may be left out.", "An element's sites are numbered in the order in which the structure lists them.", "Every value leaves out spin–orbit coupling, which in r²SCAN hardly changes the host's gap.", "The host was relaxed with its symmetry kept. On a coarser k-mesh that both codes took, VASP's gap with the supercell's PAW files differs from our DFT code's in HSE06 by −0.005 eV (−0.1%), and in DD-RSH-CAM by −0.019 eV (−0.3%).", "DD-RSH-CAM's share of exact exchange comes from the electronic permittivity in r²SCAN, and wasn't made self-consistent. Fitted to the screening in the random-phase approximation on r²SCAN's bands, its inverse range is 1.45 Å⁻¹.", "The search can still miss a lower structure. In 91 settled defects of a random sample, twelve further random starting structures at each charge that they held lowered the least energy at some Fermi level by over 0.1 eV in 11, in r²SCAN's first supercell. The median of those falls was 0.4 eV (17% of the gap), and the largest 1.9 eV. Counting unstable charges too, 27 of 424 states fell by over 0.1 eV. This record's values include no such further random structures.", "To scale any error here, 0.1 eV is 2% of this crystal's gap in HSE06. The tests and other runs of ours that the methods' notes cite mostly used earlier builds of the programs."], "on r²SCAN": ["Aligned by the mean electrostatic potential, HSE06's valence-band top lies 0.65 eV below r²SCAN's, and its conduction-band bottom 0.08 eV above r²SCAN's, whose gap is 4.35 eV with the supercell's settings. Unless it is said below, a deep level stays put while those edges move, so its depth changes by that edge's shift.", "With r²SCAN, VASP also relaxed the states that are stable or nearly so in a larger supercell, of 240 atoms whose images lie 14.4 Å apart, and corrected them likewise. That changed their energies by −0.02 eV at +3, +0.05 eV at +2, +0.08 eV at +1, −0.01 eV at 0, 0.00 eV at 0 with the hole trapped and −0.02 eV at −1. The results include those changes, while the structures and the relaxation that follows a capture are the first cell's. Any other charge takes the change of the nearest one that was repeated without a trapped carrier. Counting from the valence-band top, the first cell alone gave (+2/+1) at 1.09 eV; (+1/−1) at 1.16 eV.", "The level (+2/−1) takes more than one electron at once, but there the charge +1 lies 0.01 eV higher and 0 lies 0.08 eV higher with its hole self-trapped (and its self-interaction taken out), so near that a negative U isn't shown.", "At a charge of −1, it has 4 N at 1.98 to 2.07 Å, where Al had 4 N at 1.85 to 1.93 Å. At a charge of +2, with one unpaired electron and 80% of the atoms' spin on two N, it has 4 N at 1.91 to 2.04 Å, where Al had 4 N at 1.85 to 1.93 Å, and lies 0.3 Å off the site, and 2 N atoms have moved 1.2 Å off their sites, and two N have formed a bond of 1.41 Å.", "These energies put the crystal 135 meV per atom above its competing phases of other formulas, so it is taken as level with them, which narrows the chemical potentials' range or fixes them.", "The following capture's numbers are only for information, and aren't settled, since one of its two states is never stable. At a charge of 0 the defect can capture an electron from the conduction-band bottom, which frees 4.05 eV. The atoms then move, by 1.0 amu^½ Å in mass-weighted distance, and give 0.77 eV to phonons, so the emission peaks at 3.28 eV. Of that relaxation, 0.22 eV is the correction for the cell's size, mostly for the ions' polarisation beyond it. The motion and its forces are only those within the cell. By the forces that set off that motion, the phonons' mean energy is 85 meV, and so the Huang–Rhys factor is 9.1. That makes the band 0.60 eV wide at half its height in the cold, and 0.63 eV at 300 K. The two states' parabolas cross 3.5 eV up, which is the classical barrier to capture without light. Any error in HSE06's gap passes into these energies. This capture is at the level (0/−1), 1.04 eV above the valence-band top and 4.05 eV below the conduction-band bottom. That isn't among the levels above, since the state at a charge of 0 misses being stable by 0.08 eV where it comes nearest. In that state the hole traps itself. 62% of its orbital is on one N, with 7% on another N nearby. The first N's bond to B, of 1.59 Å, lengthens by 0.05 Å, its 2 bonds to Al, of 1.88 Å, lengthen by 0.08 Å, and its bond to Mg, of 2.07 Å, lengthens by 0.15 Å.", "By these runs that charge is never stable.", "N₂ is taken as no richer than at 1000 K and 1 bar, and all else is at 0 K. With the Fermi level less than 0.18 eV above the valence-band top, or less than 2.10 eV below the conduction-band bottom, its energy is below zero, so it would form until it had pushed the Fermi level back. No growth is in equilibrium with so unstable a crystal. ", "The size correction reaches 1.5 eV in the first supercell, so the energy at a charge of +3 is less sure. HSE06 often makes so wide a gap too narrow, by a few tenths of an eV or, in the widest, by over 2 eV, so levels may lie further from one edge or both than is given, and one just inside the true gap may be missed. The edges' error also passes into the formation energies of charged states, and of those with a shallow or localised carrier.", "The chemical potentials rest on energies at 0 K in r²SCAN, by our DFT code, of the elements, the host and any competing phases, each relaxed within its symmetry and searched for lower magnetic states in small cells. Those phases were picked from lists of known and predicted crystals by earlier calculations and learned potentials' estimates, so one may have been missed. Unmeasured cells that seem to be only the host with a little of the guest weren't counted."], "on HSE06": ["Our DFT code then relaxed the perfect cell and six of the defect's structures in HSE06, on the same lattice. The perfect cell's atoms moved by up to 0.01 Å, which gained 0.01 eV, and the defect's structures were given the same moves beforehand. The valence-band top and the gap of 5.04 eV are HSE06's by our DFT code for the crystal's own cell, whose atoms were relaxed likewise, but on a k-mesh and with its symmetry kept. That narrowed the gap by 0.04 eV.", "At each structure's end our DFT code searched for a lower electronic state, with the net spin free. The atoms were held in that search, so it can miss a state that is lower only once they have moved. For the states that count it found none more than 0.03 eV lower.", "With r²SCAN, VASP also relaxed the states that are stable or nearly so in a larger supercell, of 240 atoms whose images lie 14.4 Å apart, and corrected them likewise. That changed their energies by −0.02 eV at +3, +0.05 eV at +2, +0.08 eV at +1, 0.00 eV at 0 and −0.02 eV at −1. HSE06 wasn't run in that cell, and its energies at those charges are given the same changes. Any other charge takes the change of the nearest one that was repeated without a trapped carrier. Where its own hole is spread and not trapped, that state takes the change of the one without it.", "As the Fermi level rises through the gap, the defect's charge goes from +2 to +1, then −1. (+2/+1) lies 1.06 eV above the valence-band top and 3.98 eV below the conduction-band bottom. (+1/−1) lies 1.13 eV above the valence-band top and 3.91 eV below the conduction-band bottom. It takes more than one electron at once (negative U), and there the charge 0 lies 0.33 eV higher.", "Counting from the valence-band top, the study from r²SCAN's energies, in HSE06's gap of 5.08 eV on r²SCAN's structure, has (+2/−1) at 1.12 eV.", "At a charge of −1, it has 4 N at 1.98 to 2.07 Å, where Al had 4 N at 1.85 to 1.93 Å. At a charge of +1, it has 4 N at 1.93 to 1.97 Å, where Al had 4 N at 1.85 to 1.93 Å, and 2 N atoms have moved 1.0 to 1.1 Å off their sites, and two N have formed a bond of 1.59 Å. At a charge of +2, with one unpaired electron and 73% of the atoms' spin on two N, it has 4 N at 1.91 to 2.05 Å, where Al had 4 N at 1.85 to 1.93 Å, and lies 0.3 Å off the site, and 2 N atoms have moved 1.2 Å off their sites, and two N have formed a bond of 1.40 Å.", "The defect's own relaxation in HSE06 gained 0.08 eV at +3, 0.02 eV at +2, 0.01 eV at +1, 0.02 eV at 0 and 0.00 eV at −1.", "The following capture's numbers are only for information, and aren't settled, since one of its two states isn't counted as stable. At a charge of 0 the defect can capture an electron from the conduction-band bottom, which frees 4.24 eV. Of that relaxation, 0.26 eV is the correction for the cell's size, mostly for the ions' polarisation beyond it. The motion and its forces are only those within the cell. By the forces that set off that motion, the phonons' mean energy is 54 meV, and so the Huang–Rhys factor is 31. That makes the band 0.72 eV wide at half its height in the cold, and 0.81 eV at 300 K. The two states' parabolas cross 0.96 eV up, which is the classical barrier to capture without light. Any error in HSE06's gap passes into these energies. This capture is at the level (0/−1), 0.80 eV above the valence-band top and 4.24 eV below the conduction-band bottom. That isn't among the levels above, since the state at a charge of 0 misses being stable by 0.33 eV where it comes nearest. In that state, with one unpaired electron and 70% of the atoms' spin on one N, it has 4 N at 1.96 to 2.04 Å, where Al had 4 N at 1.85 to 1.93 Å.", "HSE06 often makes so wide a gap too narrow, by a few tenths of an eV or, in the widest, by over 2 eV, so levels may lie further from one edge or both than is given, and one just inside the true gap may be missed.", "The search can miss holes that are trapped on separate anions, and the hybrid was given a further start for them only where its notes say so, on one choice of atoms. So a state with several holes may lie lower than any here, by some tenths of an eV or more, which would move or add levels on the valence band's side.", "This Mg has no valence electron left to give once the defect's charge is −1, so at +1 the further holes are on the host's atoms."], "on DD-RSH-CAM": ["Our DFT code then relaxed the perfect cell and six of the defect's structures in DD-RSH-CAM, on the same lattice. The perfect cell's atoms hardly moved. The valence-band top and the gap of 5.89 eV are DD-RSH-CAM's by our DFT code for the crystal's own cell, whose atoms were relaxed likewise, but on a k-mesh and with its symmetry kept. That hardly changed the gap. DD-RSH-CAM's share of exact exchange falls from 100% at short range to 23% at long range, which is the inverse of the crystal's electronic permittivity, and is half way between at 0.3 Å.", "At each structure's end our DFT code searched for a lower electronic state, with the net spin free. The atoms were held in that search, so it can miss a state that is lower only once they have moved. For the states that count it found none more than 0.03 eV lower.", "With r²SCAN, VASP also relaxed the states that are stable or nearly so in a larger supercell, of 240 atoms whose images lie 14.4 Å apart, and corrected them likewise. That changed their energies by −0.02 eV at +3, +0.05 eV at +2, +0.08 eV at +1, 0.00 eV at 0 and −0.02 eV at −1. DD-RSH-CAM wasn't run in that cell, and its energies at those charges are given the same changes. Any other charge takes the change of the nearest one that was repeated without a trapped carrier. Where its own hole is spread and not trapped, that state takes the change of the one without it.", "As the Fermi level rises through the gap, the defect's charge goes from +3 to +2, then +1, then −1. (+3/+2) lies 0.33 eV above the valence-band top and 5.57 eV below the conduction-band bottom. (+2/+1) lies 1.67 eV above the valence-band top and 4.22 eV below the conduction-band bottom. (+1/−1) lies 1.80 eV above the valence-band top and 4.09 eV below the conduction-band bottom. It takes more than one electron at once (negative U), and there the charge 0 lies 0.21 eV higher.", "Counting from the valence-band top, the study from r²SCAN's energies, in HSE06's gap of 5.1 eV, has (+2/−1) at 1.12 eV. That puts (+2/−1) 3.97 eV below HSE06's conduction-band bottom.", "At a charge of −1, it has 4 N at 1.98 to 2.07 Å, where Al had 4 N at 1.85 to 1.93 Å. At a charge of +1, it has 4 N at 1.93 to 1.97 Å, where Al had 4 N at 1.85 to 1.93 Å, and 2 N atoms have moved 1.0 to 1.1 Å off their sites, and two N have formed a bond of 1.59 Å. At a charge of +2, with one unpaired electron and 76% of the atoms' spin on two N, it has 4 N at 1.91 to 2.06 Å, where Al had 4 N at 1.85 to 1.93 Å, and lies 0.3 Å off the site, and 2 N atoms have moved 1.2 Å off their sites, and two N have formed a bond of 1.39 Å. At a charge of +3, it has 4 N at 1.88 to 2.18 Å, where Al had 4 N at 1.85 to 1.93 Å, and lies 0.3 Å off the site, and 2 N atoms have moved 1.3 Å off their sites, and two N have formed a bond of 1.26 Å.", "The defect's own relaxation in DD-RSH-CAM gained 0.13 eV at +3, 0.03 eV at +2, 0.02 eV at +1, 0.03 eV at 0 and 0.01 eV at −1.", "The following capture's numbers are only for information, and aren't settled, since one of its two states isn't counted as stable. At a charge of 0 the defect can capture an electron from the conduction-band bottom, which frees 4.30 eV. The atoms then move, by 3.6 amu^½ Å in mass-weighted distance, and give 1.67 eV to phonons, so the emission peaks at 2.64 eV. Of that relaxation, 0.27 eV is the correction for the cell's size, mostly for the ions' polarisation beyond it. The motion and its forces are only those within the cell. By the forces that set off that motion, the phonons' mean energy is 58 meV, and so the Huang–Rhys factor is 29. That makes the band 0.73 eV wide at half its height in the cold, and 0.81 eV at 300 K. The two states' parabolas cross 1.0 eV up, which is the classical barrier to capture without light. Any error in DD-RSH-CAM's gap passes into these energies. This capture is at the level (0/−1), 1.59 eV above the valence-band top and 4.30 eV below the conduction-band bottom. That isn't among the levels above, since the state at a charge of 0 misses being stable by 0.21 eV where it comes nearest. In that state, with one unpaired electron and 72% of the atoms' spin on one N, it has 4 N at 1.96 to 2.04 Å, where Al had 4 N at 1.85 to 1.93 Å.", "The search can miss holes that are trapped on separate anions, and the hybrid was given a further start for them only where its notes say so, on one choice of atoms. So a state with several holes may lie lower than any here, by some tenths of an eV or more, which would move or add levels on the valence band's side.", "This Mg has no valence electron left to give once the defect's charge is −1, so at +1 and +3 the further holes are on the host's atoms."]}, "run_times": ["HSE06 single point, with a search for lower states, in our DFT code, 2 runs (96 atoms): 156 to 282 s each on 8 vCPUs (AMD EPYC, Intel Xeon).", "HSE06 relaxation, with a search for lower states, in our DFT code, 7 runs (96 atoms): 151 to 1,210 s each on 8 vCPUs (AMD EPYC, Intel Xeon).", "HSE06 band edges of the host in our DFT code (16 atoms): 18 s on 16 vCPUs (AMD EPYC).", "HSE06 relaxation of the host's own cell in our DFT code (16 atoms): 50 s on 8 vCPUs (AMD EPYC).", "HSE06 band edges of the host in our DFT code (16 atoms): 128 s on 8 vCPUs (Intel Xeon).", "DD-RSH-CAM single point, with a search for lower states, in our DFT code, 2 runs (96 atoms): 243 to 254 s each on 8 vCPUs (AMD EPYC, Intel Xeon).", "DD-RSH-CAM relaxation, with a search for lower states, in our DFT code, 7 runs (96 atoms): 151 to 2,230 s each on 8 vCPUs (AMD EPYC, Intel Xeon).", "DD-RSH-CAM band edges of the host in our DFT code (16 atoms): 27 s on 16 vCPUs (AMD EPYC).", "DD-RSH-CAM relaxation of the host's own cell in our DFT code (16 atoms): 93 s on 8 vCPUs (AMD EPYC).", "DD-RSH-CAM band edges of the host in our DFT code (16 atoms): 83 s on 8 vCPUs (AMD EPYC).", "HSE06 single point of a reference in our DFT code, 2 runs (1 to 2 atoms): 12 to 24 s each on 8 vCPUs (AMD EPYC).", "r²SCAN single point, with a search for lower states, in our DFT code, 3 runs (96 atoms): 30 to 123 s each on 8 vCPUs (AMD EPYC, Intel Xeon).", "r²SCAN single point of a reference in our DFT code, 2 runs (1 to 2 atoms): 3 s each on 8 vCPUs (AMD EPYC).", "G₀W₀ of the host in our DFT code (16 atoms): 20 s on 16 vCPUs (AMD EPYC).", "G₀W₀ of a doped supercell in our DFT code, 2 runs (96 atoms): 38 to 39 s each on 16 vCPUs (AMD EPYC)."]}